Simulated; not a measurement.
{"formula": "MgPt4CuAl2", "space_group": "R-3m", "property": "plasma frequency and Fermi velocity", "method": {"name": "r²SCAN", "program": "The DFT code and BoltzTraP2 26.3.1", "known_error": "In our tests on 28 metals, its plasma frequencies missed the measured ones by 13% in the median and were mostly too high, most of all in the magnets Fe and FeSn, at 1.7 and 2.6 times the measured."}, "notes": ["BoltzTraP2 interpolated the bands from 1248 irreducible k-points. The sums over the Fermi surface are at 300 K, without spin–orbit coupling. The plasma frequency is Drude's, unscreened. All electrons are taken to have one mean free path λ, which isn't calculated. Correlations that make electrons heavier are left out."], "values": {"plasma_frequency_eV": 6.91, "rms_fermi_velocity_1e5_m_per_s": 8.06, "resistivity_times_mean_free_path_1e-16_ohm_m2": 8.54, "lowest_plasma_frequency_eV": 6.47, "highest_plasma_frequency_eV": 7.12, "resistivity_times_mean_free_path_along_best_axis_1e-16_ohm_m2": 8.15, "resistivity_times_mean_free_path_along_worst_axis_1e-16_ohm_m2": 9.44}, "structure": {"cell": {"a": 4.319, "c": 21.192}, "sites": [["Mg", "3a", 0, 0, 0], ["Pt", "6c", 0, 0, 0.1257], ["Pt", "6c", 0, 0, 0.3763], ["Cu", "3b", 0, 0, 0.5], ["Al", "6c", 0, 0, 0.2485]], "relaxed_in": "r²SCAN", "starting_structure": "a calculated one from the Alexandria database"}, "ground_state": {"method": "r²SCAN", "program": "dft", "energy_above_hull_meV_per_atom": 55, "magnetic_order": "none"}, "notes_on_the_results": {"notes": ["The plasma frequency is 7.12 eV in the ab plane and 6.47 along c, with a root mean square of 6.91. On their own k-mesh, these sums have 0.40 states per eV and atom at the Fermi level.", "The resistivity times λ is 8.15 × 10⁻¹⁶ Ω m² in the ab plane and 9.44 along c, with a harmonic mean of 8.54."]}, "run_times": {"this_property": ["r²SCAN single point with band energies (8 atoms, 500 k-points, bands at 98 k-points): 19 s on 4 vCPUs (AMD EPYC).", "r²SCAN single point with band energies, 6 runs (8 atoms, 500 k-points): from 8 s (bands at 213 k-points) to 14 s (bands at 1,248 k-points) on 16 vCPUs (AMD EPYC), summing to 65 s.", "BoltzTraP2, band interpolation and Boltzmann transport, 4 runs (8 atoms, 5 bands): from 12 s (213 irreducible k-points) to 24 s (1,248 irreducible k-points) on 4 vCPUs (AMD EPYC), summing to 65 s.", "Together these used 23 vCPU-minutes."]}}